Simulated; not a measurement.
{"formula": "Ta2FeCoIr2Zn2", "space_group": "P-4m2", "property": "magnetic moments under pressure", "method": {"name": "r²SCAN, from cells of slightly less and more volume with the shape and atoms relaxed, at 0 K", "program": "dft", "known_error": "In our tests of r²SCAN on three strongly magnetic metals, the net moment's fall with pressure was within 12% of the measured one in two of them, but three times too small in YFe₂, and in 29 crystals whose d ln m/d ln V was 1 or more, another meta-GGA found no magnetic order in half, and typically differed by a factor of two in the rest."}, "notes": ["The values leave out spin–orbit coupling.", "The remaining notes are on the crystal's structure and ground state.", "r²SCAN puts the magnetic metals Cr, Fe and Co too low in energy beside many of their compounds, so one that has been made can seem unstable, most of all where that element is among its competing phases.", "r²SCAN can give a metal moments that are too large, or that the real one lacks, and can choose the wrong order."], "structure": {"cell": {"a": 4.31, "c": 6.087}, "sites": [["Ta", "2g", 0, 0.5, 0.2486], ["Fe", "1a", 0, 0, 0], ["Co", "1c", 0.5, 0.5, 0.5], ["Ir", "1b", 0.5, 0.5, 0], ["Ir", "1d", 0, 0, 0.5], ["Zn", "2g", 0, 0.5, 0.7487]], "relaxed_in": "r²SCAN", "starting_structure": "a calculated one from the Open Quantum Materials Database"}, "values": {"log_moment_slope_with_log_volume": 2.86, "hydrostatic_bulk_modulus_GPa": 207}, "ground_state": {"method": "r²SCAN", "program": "dft", "energy_above_hull_meV_per_atom": 44, "magnetic_order": "antiferromagnetic"}, "notes_on_the_results": {"notes": ["With 2% less and more volume (steps of 0.02 in ln V), and the shape and atoms relaxed, in the same magnetic order, the pressure changes by +4.32 and −3.95 GPa, which is a bulk modulus of 207 GPa. Each 1% of volume changes a by 0.34% and c by 0.32%.", "The integral of the spin density's size, which is 0.59 μB per atom, changes by −6.08% when squeezed and by +5.37% when stretched, so d ln m/d ln V is 2.86."]}, "run_times": {"this_property": ["r²SCAN relaxation in a fixed cell, 6 runs (16 atoms, 392 k-points, spin-polarised): from 95 s to 2.1 min (both of those: 1 step) on 16 vCPUs (AMD EPYC), summing to 11 min."]}}